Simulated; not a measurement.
{"formula": "K3YF6", "space_group": "P2_1/c", "property": "the optical frequencies, with the atoms that move in each", "method": {"name": "lattice dynamics at Γ, starting from the crystal as relaxed in SCAN", "program": "VASP 6.6.1", "run_in": "SCAN", "as_run": ["VASP calculated the vibrations at Γ from displacements in SCAN, for the relaxed crystal."], "in_general": "The harmonic frequencies at the zone centre of the primitive cell are calculated in the ground state's own method and magnetic order, for a metal or an insulator. They leave out the longitudinal shift, anharmonicity and the rest of the zone, so they can't show that a crystal is stable. Against 15 or more crystals' measurements, r²SCAN's and HSE06's highest frequency was typically 2 or 3% off, more if soft. Our DFT code gives the force constants, or VASP the forces on displaced atoms, from which our own scripts take them. The scripts impose the crystal's symmetry and the acoustic sum rule, and find the modes."}, "notes": ["VASP calculated the vibrations at Γ from displacements in SCAN, for the relaxed crystal."], "values": {"lowest_optical_vibration_at_Γ_in_cm⁻¹": 36, "highest_vibration_at_Γ_without_the_longitudinal_shift_in_cm⁻¹": 470}, "structure": {"cell": {"a": 6.26, "b": 6.542, "c": 10.717, "beta": 124.08}, "sites": [["K", "2a", 0, 0, 0], ["K", "4e", 0.2213, 0.0568, 0.7429], ["Y", "2d", 0.5, 0, 0.5], ["F", "4e", 0.169, 0.1799, 0.4474], ["F", "4e", 0.2494, 0.7326, 0.4224], ["F", "4e", 0.3981, 0.0642, 0.2739]], "relaxed_in": "SCAN", "starting_structure": "a calculated one from the Materials Project"}, "notes_on_the_results": {"notes": ["Optical vibrations at Γ in cm⁻¹, each with the element that has the largest share of its kinetic energy: 36 (53% F), 48 (58% F), 54 (77% F), 55 (64% F), 72 (80% F), 74 (35% Y), 80 (67% K), 84 (39% K), 91 (56% K), 98 (62% F), 102 (72% F), 102 (62% F), 107 (83% K), 111 (71% K), 113 (48% K), 115 (52% K), 122 (66% K), 130 (55% F), 133 (71% F), 134 (56% K), 140 (69% K), 147 (53% K), 150 (63% K), 152 (79% K), 159 (47% K), 160 (58% F), 161 (54% K), 165 (43% K), 166 (46% F), 179 (45% K), 181 (53% K), 185 (48% K), 194 (72% F), 196 (73% F), 198 (88% F), 211 (61% F), 213 (99% F), 220 (89% F), 221 (99% F), 223 (57% F), 227 (88% F), 230 (55% F), 235 (49% F), 244 (99% F), 248 (71% F), 371 (100% F), 379 (100% F), 381 (100% F), 383 (76% F), 387 (75% F), 390 (74% F), 403 (73% F), 404 (99% F), 409 (74% F), 420 (70% F), 468 (100% F), 470 (100% F). In a polar crystal these are the transverse frequencies.", "Each element's frequency in cm⁻¹, if one of its atoms moved in every primitive cell, all in step, with the other atoms held, as a root mean square over sites and directions: K 142, Y 237 and F 260. The root mean square of all the frequencies at Γ, with the three acoustic ones as zero, is 228 cm⁻¹."]}, "run_times": {"this_calculation": ["VASP, SCAN forces in one displaced cell for Γ phonons, 36 runs (20 atoms, 24 k-points): 2.5 to 6.5 min each on 16 vCPUs, summing to 2.4 h."]}}